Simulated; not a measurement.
{"formula": "ScInO3", "space_group": "Pnma", "property": "Seebeck coefficient against doping and temperature", "of": {"carriers": "holes"}, "method": {"name": "Boltzmann equation at a constant relaxation time, on r²SCAN's bands with spin–orbit coupling", "program": "The DFT code and BoltzTraP2 26.3.1", "known_error": "In our only tests with gaps over 1 eV in r²SCAN, on three oxides and TiCoSb, whose gaps reach 2.2 eV, it fell short of all 14 measured coefficients, typically by a third. Our checks add no k-points between the lines that a note describes, so a value can occasionally be off by several times what they show, above all where many bands cross near an edge, as in a supercell."}, "notes": ["Each mass is that of one parabolic band with as many holes and the same conductivity or Seebeck coefficient.", "The values without an axis are for grains of all orientations side by side.", "While one sign of carrier conducts, the coefficient depends on how the relaxation time changes with energy, and not on its length. The second set of values has scattering in proportion to the density of states, which in doped crystals missed measurements by more, nearly always falling short, and sometimes had the wrong sign.", "Doping only moves the Fermi level in the static crystal's bands, which is crude at 10²¹ per cm³. Phonon drag and polarons are left out, and whether the crystal can be so doped or so heated isn't calculated.", "The remaining notes are on the crystal's structure and ground state.", "The gap in r²SCAN is typically 20 to 30% too narrow, by our tests."], "caution": "Some of these results are doubtful; see the notes after them.", "structure": {"cell": {"a": 5.539, "b": 8.197, "c": 5.263}, "sites": [["Sc", "4c", 0.0527, 0.25, 0.4791], ["In", "4a", 0, 0, 0], ["O", "4c", 0.4036, 0.25, 0.6642], ["O", "8d", 0.1839, 0.5872, 0.6797]], "relaxed_in": "r²SCAN", "starting_structure": "a guess, made by putting other elements into a known structure and scaling its cell"}, "values": {"net_doping_per_cm3": [1e+18, 1e+19, 1e+20, 1e+21], "seebeck_coefficient_microvolt_per_K": {"300 K": [588, 391, 203, 72], "600 K": [696, 498, 304, 140], "900 K": [772, 573, 377, 198]}, "seebeck_coefficient_with_scattering_by_density_of_states_microvolt_per_K": {"300 K": [532, 335, 149, 11], "600 K": [620, 422, 227, 54], "900 K": [682, 484, 287, 102]}, "seebeck_coefficient_by_axis_microvolt_per_K": {"a": {"300 K": [589, 392, 204, 66], "600 K": [689, 491, 296, 126], "900 K": [757, 559, 362, 181]}, "b": {"300 K": [577, 379, 191, 76], "600 K": [715, 518, 327, 192], "900 K": [824, 626, 432, 259]}, "c": {"300 K": [594, 397, 209, 85], "600 K": [704, 506, 312, 142], "900 K": [766, 568, 371, 186]}}, "conductivity_over_relaxation_time_1e18_per_ohm_m_s": {"300 K": [0.016, 0.16, 1.5, 12], "600 K": [0.013, 0.13, 1.2, 10], "900 K": [0.0092, 0.092, 0.91, 7.8]}, "conductivity_over_relaxation_time_by_axis_1e18_per_ohm_m_s": {"a": {"300 K": [0.03, 0.3, 2.9, 24], "600 K": [0.024, 0.24, 2.3, 18], "900 K": [0.017, 0.17, 1.6, 13]}, "b": {"300 K": [0.0074, 0.074, 0.7, 4.8], "600 K": [0.0058, 0.058, 0.57, 4.9], "900 K": [0.0051, 0.051, 0.5, 4.8]}, "c": {"300 K": [0.0096, 0.096, 0.95, 8.5], "600 K": [0.0083, 0.083, 0.81, 7.0], "900 K": [0.0061, 0.061, 0.6, 5.2]}}, "fermi_level_below_the_valence_band_top_eV": {"300 K": [-0.11, -0.05, 0.02, 0.14], "600 K": [-0.29, -0.17, -0.04, 0.11], "900 K": [-0.5, -0.32, -0.14, 0.05]}, "conductivity_mass_in_electron_masses": {"300 K": [1.8, 1.8, 1.8, 2.3], "600 K": [2.2, 2.2, 2.3, 2.8], "900 K": [3.1, 3.1, 3.1, 3.6]}, "seebeck_mass_in_electron_masses": {"300 K": [2.1, 2.1, 2.1, 2.5], "600 K": [2.4, 2.4, 2.4, 2.8], "900 K": [2.9, 2.9, 2.9, 3.1]}, "highest_power_factor_over_relaxation_time_1e10_W_per_m_K2_s": {"300 K": 7.2, "600 K": 20, "900 K": 31}, "doping_at_that_power_factor_per_cm3": {"300 K": 3e+20, "600 K": 1e+21, "900 K": 1e+21}, "seebeck_coefficient_at_that_power_factor_microvolt_per_K": {"300 K": 130, "600 K": 140, "900 K": 198}, "gap_of_these_bands_eV": 3.57}, "ground_state": {"method": "r²SCAN", "program": "dft", "energy_above_hull_meV_per_atom": 141, "magnetic_order": "none"}, "notes_on_the_results": {"notes": ["The bands have a gap of 3.57 eV, against a gap of 3.58 eV without spin–orbit coupling.", "Within 0.3 eV of their top, the valence bands have maxima at Γ (one valley), at the zone-boundary point k = (0, 0.5, 0) (one valley, 0.11 eV lower), at the zone-boundary point k = (0.5, 0, 0.5) (one valley, 0.27 eV lower), at the zone-boundary point k = (0, 0, 0.5) (one valley, 0.27 eV lower) and further off at other points. Here k is in the reciprocal axes of the conventional cell. Valleys with a barrier of under 15 meV between them count as one. Where two bands cross, the interpolation can make the crossing look like a valley.", "The sums count the calculated bands' states within 1.2 eV of the band edges, with BoltzTraP2's limit on the Fermi function's argument (fd._FD_XMAX) set to 60. For the second set, our script finds the mean squared velocity at each energy in bins of 0.005 meV, on up to eight randomly shifted k-meshes.", "BoltzTraP2 interpolated the bands from 288 k-points that symmetry leaves distinct, and misses further points near the edges by about 1 meV. The crystal's lattice planes lie up to 8.2 Å apart, so each k-point near a band edge was put on a line of 12 across the zone, at right angles to those planes. As a check, the sums were repeated with lines of half as many, and with a Fourier series that is smoother from one line to the next, each time with other random shifts. That changes the given tables of Seebeck coefficients and conductivities by 3% or less, with a coefficient's size taken as at least 86 μV/K and at most 500.", "The highest power factor is sought among the dopings of 10¹⁷ to 10²¹ per cm³ that give the coefficient the carriers' own sign, and leave the Fermi level within 0.5 eV of the gap. At 600 and 900 K it is still rising at one of those limits.", "The remaining notes are on the crystal's structure and ground state.", "Another structure of this formula, one from OQMD in space group R-3, lies 103 meV per atom below the crystal."]}, "run_times": {"this_property": ["r²SCAN+SOC single point with band energies, 3 runs (20 atoms, 36 k-points): from 16 s (bands at 29 k-points) to 26 s (bands at 59 k-points) on 16 vCPUs (AMD EPYC), summing to 60 s.", "r²SCAN+SOC single point with band energies (20 atoms, 36 k-points, bands at 194 k-points): 2.2 min on 16 vCPUs (Intel Xeon).", "BoltzTraP2, band interpolation and Boltzmann transport, 3 runs (20 atoms, 15 bands): from 16 s (288 irreducible k-points) to 18 s (199 irreducible k-points) on 4 vCPUs (Intel Xeon), summing to 50 s.", "BoltzTraP2, band interpolation and search for valleys (20 atoms, 15 bands, 100 irreducible k-points): 3 s on 4 vCPUs (AMD EPYC).", "Together these used 55 vCPU-minutes."]}}